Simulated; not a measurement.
{"step": "CH3CHCH2* → CH3CHCH* + H*", "covered_by": "Si*, 18 in the cell, or 16.1 a nm²", "face": "CoSi₂(111)", "about": "Part of a network of reactions for the thermal atomic layer deposition of CoSi2 on itself. The slab was cut from the crystal at rev-vdW-DF2's lattice (a = 5.349 Å), and is 10.7 Å thick, with its lowest 50% of atoms held and Si outermost. In rev-vdW-DF2 it had the lowest surface energy of 18 endings of 9 low-index faces that aren't polar, each in its smallest cell, at chemical potentials midway between those of the film's equilibria with its two neighbouring solids. In rev-vdW-DF2's tests of this slab with Cl, CO and an adatom, a finer k-mesh than the energies' moved an energy of adsorption by up to 0.02 eV (1.6%), a wider cell (where the site was the same) by 0.01 eV (1.2%), and more held layers by 0.09 eV (7.5%), where the percentages are of those energies' mean size.", "method": "Plane-wave PAW DFT in our DFT code. rev-vdW-DF2 made the structures and vibrations, from starts that learned potentials proposed, and r²SCAN+rVV10, optB88-vdW and RPBE are single points on those structures. optB88-vdW is close kin to rev-vdW-DF2, so their agreement shows little. RPBE has no dispersion, so it binds large fragments too weakly, to the slab and to each other. A star marks what is adsorbed. Energies are electronic, with no zero-point energy unless they say so. PET-MAD ran with D3 dispersion. The slab is Co36Si72, with its lowest 54 atoms held, in a cell of 1.12 nm² by 30 Å, with a dipole correction. Its k-mesh is 2×2 shifted for structures and 3×3 shifted for energies, which are extrapolated from a Gaussian smearing of 0.2 eV. Each energy had a search for lower electronic states. rev-vdW-DF2's also tested for a magnet, and the other methods have spin only where it found one. In a bond or a structure the slab's atoms are marked (s) and the layer's (l), and z is from the slab's highest atom under the layer alone. Atoms count as bonded within 1.22 times the sum of their covalent radii plus 0.1 Å, and hollows of different stacking aren't told apart. Wavenumbers are with the slab held still, so by the reduced mass the stretch of a bond to one of its atoms is too low, by up to about half where that atom is much the lighter. The layer is held still too, so the stretch of a heavy atom's bond to one of its light atoms can be several times too low. The layer serves as the surface. Its atoms stay near their places in the lowest arrangement found in which all touch the slab, and none of the slab's moves by over about 1.8 Å. Each energy is taken against that layer alone. Whatever the equation names is added to the whole layer. Whether such a layer would form, or last at a process's temperature, isn't tested here. Each reactant and product is at its lowest found, in a cell of its own with the whole layer.", "the_layer_alone_in_rev-vdW-DF2": {"copies_by_their_bonds": {"Si to 1 Si": 9, "Si to 1 Co and 3 Si": 9}, "contacts_of_bonding_length_between_copies": {"Si–Si": 27}}, "search": "The learned potential PET-MAD began 18 scans and 40 guesses with the bonds half made, and refined the lowest. DFT tried 3 of its lowest paths, and a lower one may exist. Moves between sites are taken to be faster than the step.", "known_errors": ["Against 15 barriers of small molecules on Ru, Rh, Ir and NiAl, derived from measurements (three are those of functionals that match molecular beams, one of them RPBE), the mean absolute error was 0.41 eV (46% of the mean size) in rev-vdW-DF2, 0.50 (55%) in r²SCAN+rVV10, 0.35 (39%) in optB88-vdW and 0.16 (18%) in RPBE. On average rev-vdW-DF2 put the 7 from the gas 0.56 eV (77%) too low, the 5 splittings on the surface 0.29 eV (31%) too low and the 3 recombinations 0.28 eV (22%) too high. In rev-vdW-DF2, 29 differences between them of over 0.2 eV (0.87 on average) were 58% off, and 86% had the right sign. So rev-vdW-DF2 missed our pass mark (0.2 eV and 25%, with differences under 50% off and 85% right in sign). RPBE met it. Trends between faces are barely tested. No measured case had a halogen, a precursor or a large ligand, or was on Mo or a silicide.", "That check is of clean faces. Among spectators only two values were checked, water's binding among O on Ru and CO's barrier to burning among O on Rh (with 0.44 of a layer, against the measured 0.5), and the mean absolute error was 0.18 eV (20% of the mean size) in rev-vdW-DF2, 0.33 (37%) in r²SCAN+rVV10, 0.18 (21%) in optB88-vdW and 0.27 (30%) in RPBE. These are too few for a pass.", "A lower arrangement may exist. A fragment that is no step's reactant has seldom had such a start.", "Of 161 random states and tops on covered faces, a search twice as long from another seed found one lower by over 0.1 eV for 29 (18%), by 1.12 eV at most, and only a higher one for 25. It found one for 1 of the 2 that had none.", "In 14 random cases with no spin in the narrower cells, VASP's r²SCAN+rVV10 gave the saddles' heights over their two ends within 0.008 eV of this program's on average (1.0% of their mean size), and 0.04 eV at worst."], "outcome": "The top is a saddle that was converged on DFT's forces, with a negative curvature along its mode. DFT relaxations from its two sides gave the structures before and after it. Those could stop at 0.05 eV/Å, so either may be a shelf and no true minimum.", "top_above_the_reactants_eV": {"covered": {"rev-vdW-DF2": 1.67, "r²SCAN+rVV10": 1.79, "optB88-vdW": 1.69, "RPBE": 1.52, "range": "0.27 eV, 16% of their mean size (0.12 eV without RPBE)"}, "clean": {"rev-vdW-DF2": 0.68, "r²SCAN+rVV10": 0.74, "optB88-vdW": 0.65, "RPBE": 0.71}}, "top_above_the_free_molecule_eV": {"covered": {"rev-vdW-DF2": 0.43, "r²SCAN+rVV10": 0.29, "optB88-vdW": 0.45, "RPBE": 1.03, "range": "0.74 eV, 135% of their mean size (0.16 eV without RPBE)", "signs": "agree"}, "clean": {"rev-vdW-DF2": 0.03, "r²SCAN+rVV10": -0.22, "optB88-vdW": 0.12, "RPBE": 0.91}}, "top_above_the_products_eV": {"covered": {"rev-vdW-DF2": 1.34, "r²SCAN+rVV10": 1.45, "optB88-vdW": 1.43, "RPBE": 1.39, "range": "0.11 eV, 8% of their mean size (0.11 eV without RPBE)"}, "clean": {"rev-vdW-DF2": 1.02, "r²SCAN+rVV10": 1.16, "optB88-vdW": 0.98, "RPBE": 1.0}}, "reaction_energy_eV": {"covered": {"rev-vdW-DF2": 0.33, "r²SCAN+rVV10": 0.33, "optB88-vdW": 0.26, "RPBE": 0.13, "range": "0.20 eV, 76% of their mean size (0.07 eV without RPBE)", "signs": "agree"}, "clean": {"rev-vdW-DF2": -0.34, "r²SCAN+rVV10": -0.42, "optB88-vdW": -0.34, "RPBE": -0.3}}, "rise_of_the_top_from_the_clean_face_eV": {"rev-vdW-DF2": 0.4, "r²SCAN+rVV10": 0.51, "optB88-vdW": 0.33, "RPBE": 0.13, "range": "0.38 eV, 111% of their mean size (0.18 eV without RPBE)", "signs": "agree"}, "rates": {"about": "By transition-state theory, at kT/h over the highest in free energy of the top and the two sides, with no tunnelling, diffusion or count of equivalent paths. Where two fragments meet, a constant is per site, and is to be multiplied by both coverages. The adsorbate's atoms vibrate harmonically on a rigid slab, with imaginary modes and those under 50 cm⁻¹ raised to that, which understates the entropy of what is loosely bound. They leave out the layer's own vibrations and the entropy of its arrangements.", "°C": [200, 300, 400], "forward": {"rev-vdW-DF2_zero_point_change_to_the_top_eV": -0.21, "rev-vdW-DF2_prefactor_over_the_top_at_300_°C_per_s": "8.4e+13", "log10_rate_constant_per_s": {"rev-vdW-DF2": [-1.8, 1.1, 3.1], "r²SCAN+rVV10": [-3.0, 0.0, 2.2], "optB88-vdW": [-2.0, 0.9, 2.9], "RPBE": [-0.2, 2.4, 4.2], "range": [2.8, 2.4, 2.0], "range_without_RPBE": [1.2, 1.1, 0.9]}}, "backward": {"rev-vdW-DF2_zero_point_change_to_the_top_eV": -0.08, "rev-vdW-DF2_prefactor_over_the_top_at_300_°C_per_s": "2.7e+12", "log10_rate_constant_per_s": {"rev-vdW-DF2": [-1.0, 1.4, 3.1], "r²SCAN+rVV10": [-2.2, 0.4, 2.2], "optB88-vdW": [-2.0, 0.6, 2.3], "RPBE": [-1.6, 0.9, 2.7], "range": [1.2, 1.0, 0.9], "range_without_RPBE": [1.2, 1.0, 0.9]}}, "from_the_gas": {"about": "Of an ideal gas that is trapped at every collision, and then either leaves or takes this step, on 15 sites a nm².", "collisions_per_site_and_s_at_10_Pa": [12000.0, 11000.0, 10000.0], "log10_chance_per_collision": {"rev-vdW-DF2": [-7.4, -6.7, -6.2], "r²SCAN+rVV10": [-5.9, -5.5, -5.2], "optB88-vdW": [-7.6, -6.9, -6.3], "RPBE": [-13.8, -12.0, -10.7], "range": [7.9, 6.5, 5.5], "range_without_RPBE": [1.7, 1.4, 1.1]}}}, "in_rev-vdW-DF2": {"apart": {"CH3CHCH2*": "C to 1 Si (×2)", "CH3CHCH*": "C to 1 Si", "H*": "H to 1 Si"}, "along_the_path": {"before": {"eV_against_the_top_on_the_structures_mesh": -0.74, "parting_C1–H3_Å": 1.1, "bonded": "C to 1 Si"}, "top": {"eV_against_the_top_on_the_structures_mesh": 0.0, "parting_C1–H3_Å": 1.41, "bonded": "C to 1 Si; H to 1 Si"}, "after": {"eV_against_the_top_on_the_structures_mesh": -1.31, "parting_C1–H3_Å": 3.81, "bonded": "C to 1 Si; H to 1 Si"}}, "at_the_top": {"bonds_to_the_slab_Å": {"C1–Si(l)": [1.93], "H3–Si(l)": [1.88]}, "own_bonds_Å": {"C1–H2": 1.1, "C1–H3": 1.41, "C1–C4": 1.38, "C4–H5": 1.1, "C4–C6": 1.48, "C6–H7": 1.1, "C6–H8": 1.1, "C6–H9": 1.11}, "bader_charge_e": -0.5, "bader_charges_e": {"C1": -0.67, "H2": 0.04, "H3": -0.01, "C4": -0.01, "H5": 0.04, "C6": 0.02, "H7": 0.02, "H8": 0.03, "H9": 0.03}, "work_function_eV": {"the_layer_alone": 5.13, "with_it": 4.18}, "wavenumbers_cm-1": "994i 55 70 133 198 227 247 328 593 717 774 910 941 1017 1070 1142 1206 1272 1341 1408 1413 1501 2910 2953 2963 3017 3035", "structure_Å": "C1 0.00 0.00 4.29; H2 0.13 1.01 4.70; H3 1.31 -0.17 3.82; C4 -0.35 -0.98 5.20; H5 -0.61 -1.98 4.84; C6 -0.32 -0.80 6.68; H7 -0.09 0.23 6.97; H8 -1.28 -1.10 7.13; H9 0.43 -1.48 7.12; Si(l) -0.77 -0.04 2.52; Si(l) 2.75 -0.04 2.60"}}, "run_times": ["a search for a fragment's layers with the learned potential PET-MAD (134 atoms): 4,875 s on 16 vCPUs (AMD EPYC).", "anneals by molecular dynamics, and relaxations with a learned potential, and not DFT (126 atoms): 145 s on one shared H100.", "relaxations with a learned potential, and not DFT (126 atoms): 2 s on one shared H100.", "rev-vdW-DF2 relaxation of a slab in our DFT code, 3 runs (126 atoms): 50 to 87 s each on 16 vCPUs (AMD EPYC).", "rev-vdW-DF2 single point on a slab in our DFT code, with a search for lower electronic states, 4 runs (126 to 135 atoms): 33 to 470 s each on 16 vCPUs (AMD EPYC).", "a search for a fragment's poses with the learned potential PET-MAD (135 atoms): 916 s on 16 vCPUs (AMD EPYC).", "a search for a step's saddles with the learned potential PET-MAD (135 atoms): 2,650 s on 16 vCPUs (AMD EPYC).", "rev-vdW-DF2 search for a saddle and its ends in our DFT code, with the learned potential PET-MAD choosing the steps (135 atoms): 1,291 s on 16 vCPUs (AMD EPYC).", "r²SCAN+rVV10 single point on a slab in our DFT code, with a search for lower electronic states, 2 runs (126 to 135 atoms): 183 to 220 s each on 16 vCPUs (AMD EPYC).", "optB88-vdW single point on a slab in our DFT code, with a search for lower electronic states, 2 runs (126 to 135 atoms): 64 to 86 s each on 16 vCPUs (AMD EPYC).", "RPBE single point on a slab in our DFT code, with a search for lower electronic states, 2 runs (126 to 135 atoms): 48 to 60 s each on 16 vCPUs (AMD EPYC).", "rev-vdW-DF2 force constants of an adsorbate by finite differences in our DFT code, 2 runs (135 atoms): 604 to 736 s each on 16 vCPUs (AMD EPYC, Intel Xeon)."]}